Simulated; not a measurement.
{"formula": "GdTa7O19", "space_group": "P-6c2", "property": "Raman spectrum", "method": {"name": "harmonic modes at Γ, from force constants by displacements in r²SCAN", "program": "The DFT code, with our own scripts for the modes and their symmetries", "known_error": "In our tests on 11 magnets with a gap, ten of them with a U, half of 62 measured Raman lines were met within 1.2%, and nine in ten within 3.8%."}, "notes": ["Only a few kinds of bond are examined in naming a mode's motion, so it may also stretch others.", "At third order the DFT code takes a magnet only in a GGA without a U, whose gap is usually far too narrow, and the response may then be several times too large.", "Scattering by magnons is left out.", "The values leave out spin–orbit coupling.", "The remaining notes are on the crystal's structure and ground state.", "In a wide-gap oxide of Ti, V, Nb, Ta, Mo or W, the gap in r²SCAN is typically 0 to 15% below the measured edge of absorption, by our tests.", "With spin–orbit coupling a gap in r²SCAN is usually too narrow, so it needn't be nearer the real one than the gap without.", "r²SCAN can choose the wrong magnetic order, or give one to a crystal that really has none."], "caution": "The crystal's structure or ground state is in some doubt; see the notes after the results.", "values": {"lines_allowed_by_symmetry": 66, "strongest_line_cm-1": null, "strongest_line_percent_of_area": null, "strongest_line_efficiency_1e-9_per_cm_per_sr": null, "total_efficiency_1e-9_per_cm_per_sr": null, "lines": [{"frequency_cm-1": 42, "symmetry": "E″", "kinetic_energy_and_motion": "Ta 82%"}, {"frequency_cm-1": 48, "symmetry": "E′", "kinetic_energy_and_motion": "Ta 87%"}, {"frequency_cm-1": 56, "symmetry": "E″", "kinetic_energy_and_motion": "Ta 94%"}, {"frequency_cm-1": 80, "symmetry": "E″", "kinetic_energy_and_motion": "Ta 56%, Gd 40%"}, {"frequency_cm-1": 90, "symmetry": "E′", "kinetic_energy_and_motion": "Gd 50%, Ta 45%"}, {"frequency_cm-1": 91, "symmetry": "E″", "kinetic_energy_and_motion": "Ta 83%"}, {"frequency_cm-1": 132, "symmetry": "E″", "kinetic_energy_and_motion": "Ta 85%"}, {"frequency_cm-1": 147, "symmetry": "E′", "kinetic_energy_and_motion": "Ta 50%, Gd 28%, O 22%"}, {"frequency_cm-1": 156, "symmetry": "A1′", "kinetic_energy_and_motion": "Ta 68%, O 32%"}, {"frequency_cm-1": 158, "symmetry": "E′", "kinetic_energy_and_motion": "Ta 50%, O 47%"}, {"frequency_cm-1": 162, "symmetry": "E′", "kinetic_energy_and_motion": "Ta 54%, O 46%"}, {"frequency_cm-1": 163, "symmetry": "E″", "kinetic_energy_and_motion": "Ta 55%, O 33%"}, {"frequency_cm-1": 168, "symmetry": "E″", "kinetic_energy_and_motion": "Ta 63%, O 36%"}, {"frequency_cm-1": 170, "symmetry": "A1′", "kinetic_energy_and_motion": "Ta 81%, O 19%"}, {"frequency_cm-1": 177, "symmetry": "E′", "kinetic_energy_and_motion": "O 64%, Ta 35%"}, {"frequency_cm-1": 178, "symmetry": "E″", "kinetic_energy_and_motion": "Ta 54%, O 34%"}, {"frequency_cm-1": 187, "symmetry": "E′", "kinetic_energy_and_motion": "O 60%, Ta 34%"}, {"frequency_cm-1": 192, "symmetry": "A1′", "kinetic_energy_and_motion": "O 96%"}, {"frequency_cm-1": 201, "symmetry": "E′", "kinetic_energy_and_motion": "O 71%, Ta 29%"}, {"frequency_cm-1": 219, "symmetry": "E′", "kinetic_energy_and_motion": "O 55%, Ta 45%"}, {"frequency_cm-1": 220, "symmetry": "E″", "kinetic_energy_and_motion": "O 85%"}, {"frequency_cm-1": 225, "symmetry": "A1′", "kinetic_energy_and_motion": "O 53%, Ta 47%"}, {"frequency_cm-1": 243, "symmetry": "A1′", "kinetic_energy_and_motion": "O 56%, Ta 44%"}, {"frequency_cm-1": 243, "symmetry": "E″", "kinetic_energy_and_motion": "O 93%"}, {"frequency_cm-1": 259, "symmetry": "E′", "kinetic_energy_and_motion": "O 51%, Ta 46%"}, {"frequency_cm-1": 269, "symmetry": "E′", "kinetic_energy_and_motion": "O 60%, Ta 40%"}, {"frequency_cm-1": 278, "symmetry": "E″", "kinetic_energy_and_motion": "O 81%, Ta 18%"}, {"frequency_cm-1": 291, "symmetry": "E″", "kinetic_energy_and_motion": "O 63%, Ta 37%"}, {"frequency_cm-1": 298, "symmetry": "E′", "kinetic_energy_and_motion": "O 80%, Ta 20%"}, {"frequency_cm-1": 310, "symmetry": "E″", "kinetic_energy_and_motion": "O 78%, Ta 21%"}, {"frequency_cm-1": 314, "symmetry": "E′", "kinetic_energy_and_motion": "O 88%"}, {"frequency_cm-1": 319, "symmetry": "A1′", "kinetic_energy_and_motion": "O 82%, Ta 18%"}, {"frequency_cm-1": 325, "symmetry": "E′", "kinetic_energy_and_motion": "O 83%, Ta 17%"}, {"frequency_cm-1": 340, "symmetry": "E″", "kinetic_energy_and_motion": "O 85%"}, {"frequency_cm-1": 345, "symmetry": "E′", "kinetic_energy_and_motion": "O 92%"}, {"frequency_cm-1": 352, "symmetry": "E′", "kinetic_energy_and_motion": "O 79%, Ta 21%"}, {"frequency_cm-1": 353, "symmetry": "A1′", "kinetic_energy_and_motion": "O 96%"}, {"frequency_cm-1": 359, "symmetry": "E′", "kinetic_energy_and_motion": "O 89%"}, {"frequency_cm-1": 381, "symmetry": "E″", "kinetic_energy_and_motion": "O 94%"}, {"frequency_cm-1": 393, "symmetry": "E′", "kinetic_energy_and_motion": "O 92%"}, {"frequency_cm-1": 399, "symmetry": "E″", "kinetic_energy_and_motion": "O 95%"}, {"frequency_cm-1": 409, "symmetry": "E′", "kinetic_energy_and_motion": "O 92%"}, {"frequency_cm-1": 413, "symmetry": "A1′", "kinetic_energy_and_motion": "O 96%"}, {"frequency_cm-1": 437, "symmetry": "A1′", "kinetic_energy_and_motion": "O 81%, Ta 19%"}, {"frequency_cm-1": 469, "symmetry": "E″", "kinetic_energy_and_motion": "O 98%; stretches Ta–O"}, {"frequency_cm-1": 478, "symmetry": "A1′", "kinetic_energy_and_motion": "O 95%"}, {"frequency_cm-1": 488, "symmetry": "E″", "kinetic_energy_and_motion": "O 98%; stretches Ta–O"}, {"frequency_cm-1": 497, "symmetry": "E′", "kinetic_energy_and_motion": "O 98%; stretches Ta–O"}, {"frequency_cm-1": 502, "symmetry": "E′", "kinetic_energy_and_motion": "O 98%; stretches Ta–O"}, {"frequency_cm-1": 536, "symmetry": "E″", "kinetic_energy_and_motion": "O 99%; stretches Ta–O"}, {"frequency_cm-1": 566, "symmetry": "E′", "kinetic_energy_and_motion": "O 99%; stretches Ta–O"}, {"frequency_cm-1": 574, "symmetry": "A1′", "kinetic_energy_and_motion": "O 97%"}, {"frequency_cm-1": 585, "symmetry": "E″", "kinetic_energy_and_motion": "O 99%; stretches Ta–O"}, {"frequency_cm-1": 625, "symmetry": "E′", "kinetic_energy_and_motion": "O 99%; stretches Ta–O"}, {"frequency_cm-1": 635, "symmetry": "A1′", "kinetic_energy_and_motion": "O 100%; stretches Ta–O"}, {"frequency_cm-1": 655, "symmetry": "E″", "kinetic_energy_and_motion": "O 99%; stretches Ta–O"}, {"frequency_cm-1": 656, "symmetry": "E″", "kinetic_energy_and_motion": "O 99%; stretches Ta–O"}, {"frequency_cm-1": 678, "symmetry": "E′", "kinetic_energy_and_motion": "O 99%; stretches Ta–O"}, {"frequency_cm-1": 684, "symmetry": "E′", "kinetic_energy_and_motion": "O 99%; stretches Ta–O"}, {"frequency_cm-1": 703, "symmetry": "E″", "kinetic_energy_and_motion": "O 99%; stretches Ta–O"}, {"frequency_cm-1": 710, "symmetry": "E″", "kinetic_energy_and_motion": "O 99%; stretches Ta–O"}, {"frequency_cm-1": 854, "symmetry": "A1′", "kinetic_energy_and_motion": "O 99%; stretches Ta–O"}, {"frequency_cm-1": 882, "symmetry": "E′", "kinetic_energy_and_motion": "O 100%; stretches Ta–O"}, {"frequency_cm-1": 884, "symmetry": "E′", "kinetic_energy_and_motion": "O 100%; stretches Ta–O"}, {"frequency_cm-1": 921, "symmetry": "E″", "kinetic_energy_and_motion": "O 100%; stretches Ta–O"}, {"frequency_cm-1": 923, "symmetry": "E″", "kinetic_energy_and_motion": "O 100%; stretches Ta–O"}], "optical_modes_by_where_symmetry_allows_them": {"Raman": "13A1′ + 26E″", "infrared": "13A2″", "Raman and infrared": "27E′", "neither Raman nor infrared": "12A1″ + 15A2′"}}, "structure": {"cell": {"a": 6.219, "c": 19.933}, "sites": [["Gd", "2a", 0, 0, 0], ["Ta", "2c", "1/3", "2/3", 0], ["Ta", "12l", 0.0268, 0.3338, 0.1559], ["O", "4g", 0, 0, 0.1315], ["O", "4h", "1/3", "2/3", 0.1669], ["O", "6k", 0.044, 0.2899, 0.25], ["O", "12l", 0.0969, 0.3809, 0.0563], ["O", "12l", 0.4205, 0.0871, 0.6534]], "relaxed_in": "r²SCAN", "starting_structure": "a calculated one from the Materials Project"}, "ground_state": {"method": "r²SCAN", "program": "dft", "energy_above_hull_meV_per_atom": 0, "magnetic_order": "ferromagnetic", "kind_of_order_is_decided_in_this_method": false}, "notes_on_the_results": {"notes": ["The run for the Raman lines' strengths gave no result.", "A separate calculation of its harmonic spectrum, by frozen waves, found no imaginary mode at its own wavevectors.", "The remaining notes are on the crystal's structure and ground state.", "The magnetic order is undecided, since the lowest states are too close to rank with confidence.", "The ground state's band edges weren't searched for again with spin–orbit coupling, so its gap with that may be too wide."]}, "run_times": {"this_property": ["r²SCAN finite-difference Γ-point phonons with their ground state (54 atoms, 32 k-points, spin-polarised): 35 min on 16 vCPUs (AMD EPYC).", "PBEsol single point (54 atoms, 32 k-points, spin-polarised): 19 s on 16 vCPUs (AMD EPYC).", "PBEsol DFPT Raman tensors and χ⁽²⁾ with their ground state, stopped by an error (54 atoms, 32 k-points, spin-polarised): 18 min on 16 vCPUs (AMD EPYC).", "Together these used 14 vCPU-hours."]}}